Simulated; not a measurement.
{"formula": "YSe3", "space_group": "Cmcm", "property": "electric field gradients and quadrupole couplings", "method": {"name": "r²SCAN+rVV10", "program": "dft", "known_error": "In our tests on 74 crystals, 83 quadrupole couplings of various elements lay typically 10% from the measured ones, and within 25% four times in five, though small ones can be far off."}, "notes": ["The gradients are for atoms at rest. Vzz is the tensor's principal value of largest size. A site's number counts its element's sites in the structure's order."], "caution": "Some of these results are doubtful; see the notes after them.", "structure": {"cell": {"a": 3.893, "b": 24.321, "c": 3.898}, "sites": [["Y", "4c", 0, 0.1702, 0.25], ["Se", "4c", 0, 0.2945, 0.25], ["Se", "4c", 0, 0.5726, 0.25], ["Se", "4c", 0, 0.9276, 0.25]], "relaxed_in": "r²SCAN+rVV10", "starting_structure": "a calculated one from the Open Quantum Materials Database"}, "values": {"sites": {"Y": {"Vzz_1e21_V_per_m2": 2.57, "asymmetry": 0.01}, "Se1": {"Vzz_1e21_V_per_m2": -3.9, "asymmetry": 0.02, "Vzz_axis": "along b (towards a neighbouring Y)"}, "Se2": {"Vzz_1e21_V_per_m2": -46.2, "asymmetry": 0.07, "Vzz_axis": "along b"}, "Se3": {"Vzz_1e21_V_per_m2": -46.1, "asymmetry": 0.07, "Vzz_axis": "along b"}}}, "ground_state": {"method": "r²SCAN+rVV10", "program": "dft", "energy_above_hull_meV_per_atom": 17, "magnetic_order": "none"}, "notes_on_the_results": {"notes": ["By Löwdin's projections, Se1's p orbital along the axis of Vzz holds 1.61 electrons, and the two across it 1.55 each on average; Se2's p orbital along the axis of Vzz holds 1.72 electrons, and the two across it 1.22 each on average; Se3's p orbital along the axis of Vzz holds 1.72 electrons, and the two across it 1.22 each on average. These counts move charge from anions to cations, so they compare only between sites with like neighbours, and to about 0.03 electron. In our tests such counts followed large changes of a gradient, but not always those of about 10%.", "At Y, a coarser mesh of k-points may change the gradient by up to a quarter, or by 0.04 × 10²¹ V/m² where it is small."]}, "run_times": {"this_property": ["r²SCAN+rVV10 single point with electric field gradients, 2 runs (8 atoms): 15 s (1,040 k-points) and 20 s (2,700 k-points) on 16 vCPUs (AMD EPYC).", "r²SCAN+rVV10 single point (8 atoms, 640 k-points): 16 s on 16 vCPUs (AMD EPYC).", "Together these used 14 vCPU-minutes."]}}